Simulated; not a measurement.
{"formula": "NbGaSb", "space_group": "P4/nmm", "property": "plasma frequency and Fermi velocity", "method": {"name": "r²SCAN", "program": "The DFT code and BoltzTraP2 26.3.1", "known_error": "In our tests on 28 metals, its plasma frequencies missed the measured ones by 13% in the median and were mostly too high, most of all in the magnets Fe and FeSn, at 1.7 and 2.6 times the measured."}, "notes": ["BoltzTraP2 interpolated the bands from 180 irreducible k-points. The sums over the Fermi surface are at 300 K, without spin–orbit coupling. The plasma frequency is Drude's, unscreened. All electrons are taken to have one mean free path λ, which isn't calculated. Correlations that make electrons heavier are left out."], "structure": {"origin_choice": 2, "cell": {"a": 3.717, "c": 8.379}, "sites": [["Nb", "2c", 0.25, 0.25, 0.2543], ["Ga", "2a", 0.75, 0.25, 0], ["Sb", "2c", 0.25, 0.25, 0.6182]], "relaxed_in": "r²SCAN", "starting_structure": "a calculated one from the Alexandria database"}, "values": {"plasma_frequency_eV": 3.8, "rms_fermi_velocity_1e5_m_per_s": 5.02, "resistivity_times_mean_free_path_1e-16_ohm_m2": 17.8, "lowest_plasma_frequency_eV": 2.08, "highest_plasma_frequency_eV": 4.42, "resistivity_times_mean_free_path_along_best_axis_1e-16_ohm_m2": 13.4, "resistivity_times_mean_free_path_along_worst_axis_1e-16_ohm_m2": 52.0}, "ground_state": {"method": "r²SCAN", "program": "dft", "energy_above_hull_meV_per_atom": 40, "magnetic_order": "none"}, "notes_on_the_results": {"notes": ["The plasma frequency is 4.42 eV in the ab plane and 2.08 along c, with a root mean square of 3.80. On their own k-mesh, these sums have 0.42 states per eV and atom at the Fermi level.", "The resistivity times λ is 13.4 × 10⁻¹⁶ Ω m² in the ab plane and 52.0 along c, with a harmonic mean of 17.8."]}, "run_times": {"this_property": ["r²SCAN single point with band energies, 2 runs (6 atoms, 384 k-points): 10 s (bands at 75 k-points) and 12 s (bands at 180 k-points) on 4 vCPUs (AMD EPYC).", "r²SCAN single point with band energies (6 atoms, 384 k-points, bands at 320 k-points): 9 s on 16 vCPUs (AMD EPYC).", "BoltzTraP2, band interpolation and Boltzmann transport, 2 runs (6 atoms, 5 bands): 3 s (75 irreducible k-points) and 3 s (180 irreducible k-points) on 4 vCPUs (AMD EPYC).", "Together these used 4.3 vCPU-minutes."]}}